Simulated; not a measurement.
{"formula": "Cs4FeO4", "space_group": "P2_1/c", "property": "band gap", "method": {"name": "HSE06, without phonons or spin–orbit coupling", "program": "dft", "known_error": "In our tests on 44 magnetic insulators of 3d metals, HSE06 missed the measured gap, mostly an edge of absorption, by 0.7 eV on average, and was usually too wide."}, "notes": ["Coordinates of k are in the reciprocal axes of the conventional cell.", "The remaining notes are on the crystal's structure and ground state.", "r²SCAN+U can choose the wrong magnetic order, or give one to a crystal that really has none."], "caution": "The crystal's structure or ground state is in some doubt; see the notes after the results.", "values": {"band_gap_eV": 2.33, "gap_type": "indirect, but nearly direct", "valence_top_at": "Γ", "conduction_bottom_at": "zone-boundary point k = (0, 0, 0.5)", "least_direct_gap_eV": 2.34, "least_direct_gap_at": "Γ", "sizes_of_the_largest_moments_within_atomic_spheres_μB": {"Fe": 3.05, "O": 0.13}}, "structure": {"cell": {"a": 10.859, "b": 6.93, "c": 11.625, "beta": 98.94}, "sites": [["Cs", "4e", 0.0641, 0.0799, 0.3259], ["Cs", "4e", 0.1613, 0.619, 0.5075], ["Cs", "4e", 0.3905, 0.7087, 0.7866], ["Cs", "4e", 0.4071, 0.2353, 0.9317], ["Fe", "4e", 0.2408, 0.1309, 0.6465], ["O", "4e", 0.0936, 0.2246, 0.5785], ["O", "4e", 0.1984, 0.5012, 0.2696], ["O", "4e", 0.3363, 0.1524, 0.1648], ["O", "4e", 0.3395, 0.5368, 0.0808]], "relaxed_in": "r²SCAN+U (U = 2.5 eV on Fe)", "starting_structure": "a calculated one from the Materials Project"}, "ground_state": {"method": "r²SCAN+U", "program": "dft", "energy_above_hull_meV_per_atom": 0, "band_gap_eV": 1.11, "magnetic_order": "antiferromagnetic", "kind_of_order_is_decided_in_this_method": false}, "notes_on_the_results": {"notes": ["At their nearest, the two edges' k-points lie 0.27 Å⁻¹ apart.", "The remaining notes are on the crystal's structure and ground state.", "The magnetic order is undecided, since the lowest states are too close to rank with confidence."]}, "run_times": {"this_property": ["HSE06 single point with band energies (36 atoms, 12 k-points, bands at 6 k-points, spin-polarised): 94 s on 32 vCPUs (AMD EPYC)."]}}